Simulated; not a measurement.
{"property": "formation energy and charge levels of a defect in a 2D semiconductor or insulator", "host": "monolayer MoS₂ (2H)", "formula": "MoS2", "defect": "Ni on a site of Mo beside a vacancy on a site of S", "symbol": "Ni_Mo–v_S", "series": ["Atoms on a site of Mo, beside a vacancy on a site of S, in monolayer MoS₂, with what is put in changing", "Monolayers with Ni on the site of a cation beside a vacancy on the site of an anion, with the host changing"], "method": "Plane-wave PAW DFT in our DFT code, on a free-standing monolayer that repeats only in its plane, with no symmetry and no vibrations. r²SCAN+rVV10 made 97 rough relaxations in a cell of 48 sites at one k-point, from different sites, remade bonds, random moves and net spins, and from the lowest neutral shapes among 120 relaxations in the learned potential PET-MAD and in another. r²SCAN+rVV10 relaxed the lowest few at each charge in the main cell of 108 sites at Γ, and HSE06, which has no dispersion here, relaxed the lowest few of those, and each charge's shape at the next. r²SCAN+rVV10 also tried HSE06's lowest. rev-vdW-DF2 relaxed only r²SCAN+rVV10's lowest, or failing that HSE06's. Each of these three functionals has its own lattice, which is held. Forces were brought under 0.025 eV/Å. The charges from −2 to +2 were tried. The screened hybrid is a single point on HSE06's structure. It is r²SCAN with a share of exact exchange that follows the sheet's calculated screening, from 6% at short range to 100% at long range. Spin–orbit coupling is only in the values that name it, which are single points with any moment along the normal. Each listed charge's lowest state in the main cell was tested by our DFT code's search for lower electronic states. A charged cell is corrected to a lone defect by our own form of the dielectric-slab correction (after Komsa and others, Phys. Rev. X 4, 031044), with r²SCAN+rVV10's static polarisabilities and the far atoms' potentials.", "lab_check_and_known_error": "This kind missed its lab check for levels, sites and ionisation energies, and passed it for the type of doping. The levels were measured by tunnelling in Mo and W dichalcogenides on substrates, while these sheets are free, and are themselves uncertain by 0.1 to 0.35 eV. With spin–orbit shifts added, HSE06's one-electron levels missed 21 measured depths by 0.30 eV on average (14% of the gap, against a mark of 10%), mostly by being shallower, and ordered 87% of clearly different pairs rightly. Its charge transition levels missed 12 by 0.29 eV (15%), the screened hybrid's by 0.27 (14%), and both ordered only 55% rightly. HSE06 had the measured type of doping in 24 of 26 cases, and the site, shape or spin in 10 of 14, some of them measured on thicker crystals, and two hosts' ionisation energies missed by 3% on average. Before doubtful measurements were set aside those were 25 of 29, 10 of 15 and, for three hosts, 6%. No formation energy was checked against a measurement. In r²SCAN+rVV10, and mostly in Mo and W dichalcogenides, a cell about twice as large moved formation energies and levels by 0.02 eV on average (under 1% of the mean energy or gap), though a shallow carrier's can move by 0.2. In that functional VASP repeated 49 formation energies to 0.02 eV on average (0.7% of their mean size), and 99 levels to under 0.01 eV (0.3% of the gap). In 59 cases from across this kind, a search with three times the starts found an HSE06 state that was over 0.1 eV lower (4% of a typical gap) at 10 of 195 charges, by up to 0.85 eV, though at none in a Mo or W dichalcogenide.", "definitions": "A defect counts as named while its guests stay near their sites and no other atom leaves its own by most of a bond. Other defects of the same atoms, such as swaps, weren't searched in full. Charge transition levels are thermodynamic, between the lowest shapes and spins found at each charge, and include the weakly screened energy of charging a sheet in vacuum. Of the band gaps, only the screened hybrid's and G₀W₀'s have that energy too, so a level just beyond another method's edge (a negative depth) can be inside a free sheet's gap. The screened hybrid's depths can be a few tenths of an eV too large, as its gap is mostly wider than G₀W₀'s and lacks spin–orbit coupling. A substrate or a dielectric would narrow the gap, and make donors and acceptors shallower. A carrier spreads over the cell if its mean weight on the outer half of the atoms is over 60% of that on all. A charge that is only such a carrier isn't counted, and a method that doesn't hold a charge has no value for its levels. A defect that is positive at mid-gap acts as a donor, and one that is negative as an acceptor, while a neutral one may still be a deep trap. There two charges are given where a level lies within 0.1 eV, and a neutral defect's spread carrier counts as given up. The screening length is 2π times the in-plane polarisability. One-electron levels are Kohn–Sham eigenvalues above that method's valence band, aligned by the far atoms with no charge correction. They're among the ten bands on either side of the last filled one, less those that spread over the cell. Without spin or spin–orbit coupling each holds two electrons. HSE06's solid reservoirs have r²SCAN+rVV10's cells, which are scaled to its own minimum unless they hold layers, chains or molecules. In a limit that is rich in one of the host's elements, the monolayer sets the other's, and no further compound is considered. A method in which the monolayer is unstable against its elements has no such limits. Heights count from the bent sheet, and nearest atoms are in Å from the defect's middle, with z along the normal. Moments are Hirshfeld's. A small v is a vacancy.", "notes": ["The functionals differ over magnetic metals, and HSE06 suits them least, so formation energies from metallic Ni are less sure, though the levels don't rest on that. In HSE06, r²SCAN+rVV10 and rev-vdW-DF2 that metal has 0.9, 0.7 and 0.6 μB, and a cohesion of 3.4, 4.8 and 4.9 eV an atom.", "In HSE06 the level to the charge +2 lies well inside the valence band, and isn't listed."], "host_values": {"lattice_constants_Å": {"HSE06": [3.15], "r²SCAN+rVV10": [3.172], "rev-vdW-DF2": [3.17]}, "bonds_in_HSE06_Å": {"Mo–S": [2.39]}, "band_gap_eV": {"HSE06": 2.22, "screened hybrid": 2.75, "r²SCAN+rVV10": 1.77, "rev-vdW-DF2": 1.73, "r²SCAN+rVV10 with spin–orbit coupling": 1.73, "G₀W₀ from r²SCAN, on HSE06's structure": 2.49}, "valence_band_from_the_vacuum_eV": {"HSE06": -6.38, "screened hybrid": -6.66, "r²SCAN+rVV10": -6.16, "rev-vdW-DF2": -6.16, "r²SCAN+rVV10 with spin–orbit coupling": -6.12}, "static_screening_length_in_r²SCAN+rVV10_Å": 42.2, "formation_energy_eV_per_formula_unit": {"HSE06": -2.92, "r²SCAN+rVV10": -2.78, "rev-vdW-DF2": -2.68}}, "formation_energy_when_neutral_eV": {"from fcc Ni, bcc Mo and α-S": {"HSE06": 5.72, "r²SCAN+rVV10": 5.56, "rev-vdW-DF2": 5.49}, "on the two limits": "They are lower bounds, since a guest's own compounds with the host's elements may form first, which can raise them by several eV.", "Mo-rich, with Ni from fcc Ni": {"HSE06": 4.26, "r²SCAN+rVV10": 4.18, "rev-vdW-DF2": 4.15}, "S-rich, with Ni from fcc Ni": {"HSE06": 2.8, "r²SCAN+rVV10": 2.79, "rev-vdW-DF2": 2.81}}, "energy_to_part_it_into_its_two_neutral_defects_eV": {"HSE06": 2.21, "r²SCAN+rVV10": 2.05, "rev-vdW-DF2": 1.92}, "charge_with_the_Fermi_level_at_mid_gap": {"HSE06": "0", "screened hybrid": "0", "r²SCAN+rVV10": "0", "rev-vdW-DF2": "0"}, "charges_stable_within_the_gap": {"HSE06": [1, 0, -1], "screened hybrid": [1, 0, -1]}, "charge_transition_levels": [{"transition": "(+1/0)", "from_the_vacuum_eV": {"HSE06": -6.02, "screened hybrid": -5.99, "r²SCAN+rVV10": -5.98, "rev-vdW-DF2": -6.0, "r²SCAN+rVV10 with spin–orbit coupling": -5.98}, "above_the_valence_band_eV": {"HSE06": 0.35, "screened hybrid": 0.67, "r²SCAN+rVV10": 0.18, "rev-vdW-DF2": 0.16, "r²SCAN+rVV10 with spin–orbit coupling": 0.14}, "below_the_conduction_band_eV": {"HSE06": 1.87, "screened hybrid": 2.08, "r²SCAN+rVV10": 1.59, "rev-vdW-DF2": 1.57, "r²SCAN+rVV10 with spin–orbit coupling": 1.58}}, {"transition": "(0/-1)", "from_the_vacuum_eV": {"HSE06": -4.8, "screened hybrid": -4.77, "r²SCAN+rVV10": -4.78, "rev-vdW-DF2": -4.78, "r²SCAN+rVV10 with spin–orbit coupling": -4.78}, "above_the_valence_band_eV": {"HSE06": 1.57, "screened hybrid": 1.89, "r²SCAN+rVV10": 1.38, "rev-vdW-DF2": 1.38, "r²SCAN+rVV10 with spin–orbit coupling": 1.34}, "below_the_conduction_band_eV": {"HSE06": 0.65, "screened hybrid": 0.86, "r²SCAN+rVV10": 0.39, "rev-vdW-DF2": 0.35, "r²SCAN+rVV10 with spin–orbit coupling": 0.39}}, {"transition": "(-1/-2)", "from_the_vacuum_eV": {"HSE06": -3.78, "screened hybrid": -3.67, "r²SCAN+rVV10": -3.67, "rev-vdW-DF2": -3.69, "r²SCAN+rVV10 with spin–orbit coupling": -3.67}, "above_the_valence_band_eV": {"HSE06": 2.59, "screened hybrid": 2.99, "r²SCAN+rVV10": 2.49, "rev-vdW-DF2": 2.47, "r²SCAN+rVV10 with spin–orbit coupling": 2.45}, "below_the_conduction_band_eV": {"HSE06": -0.37, "screened hybrid": -0.24, "r²SCAN+rVV10": -0.72, "rev-vdW-DF2": -0.74, "r²SCAN+rVV10 with spin–orbit coupling": -0.72}}], "agreement_of_the_methods": "HSE06, r²SCAN+rVV10 and rev-vdW-DF2 agree on the sign of the formation energy from the elements, and span 0.23 eV, or 4% of the largest. HSE06, screened hybrid, r²SCAN+rVV10 and rev-vdW-DF2 agree on its charge at mid-gap. From the vacuum, the 4 functionals' (+1/0) levels span 0.04 eV, or 2% of HSE06's gap. From the vacuum, the 4 functionals' (0/-1) levels span 0.03 eV, or 1% of HSE06's gap. From the vacuum, the 4 functionals' (-1/-2) levels span 0.11 eV, or 5% of HSE06's gap.", "states": [{"charge": 1, "method": "HSE06", "net_spin_μB": 1, "structure": "One Ni lies 0.14 Å along the normal and 0.51 Å sideways from a site of Mo, with 5 S at 2.21 (×4) and 2.33 Å and 4 Mo at 2.75, 2.78, 3.21 and 3.29 Å. A site of S is empty, and around it Mo–Mo is 3.21 Å, against 3.15 Å in the perfect sheet. The two sites are 2.39 Å apart.", "largest_moments_μB": ["Mo 0.52", "Mo 0.18", "Mo 0.16"], "Bader_charges_e": ["Ni +0.50"], "one_electron_levels_in_the_gap_eV": {"HSE06": ["0.21: up, filled, 66% on Mo, 31% on S", "1.28: up, empty, 51% on Mo, 33% on S, 15% on Ni", "1.47: up, empty, 60% on Mo, 36% on S", "1.91: up, empty, 57% on Mo, 34% on S, 10% on Ni", "2.04: up, empty, 48% on S, 27% on Ni, 25% on Mo", "0.17: down, filled, 66% on Mo, 33% on S", "1.01: down, empty, 64% on Mo, 32% on S", "1.37: down, empty, 48% on Mo, 35% on S, 17% on Ni", "1.66: down, empty, 61% on Mo, 35% on S", "1.95: down, empty, 58% on Mo, 34% on S, 9% on Ni", "2.06: down, empty, 50% on S, 27% on Ni, 23% on Mo"], "r²SCAN+rVV10 with spin–orbit coupling": ["0.02: filled", "0.16 (×2): filled", "0.56: empty", "0.79: empty", "0.86: empty", "1.06: empty", "1.14: empty", "1.18: empty", "1.24: empty", "1.36: empty", "1.39: empty"]}, "charge_correction_eV": 0.76, "nearest_atoms": ["Ni -0.02 -1.17 -0.19", "S 0.03 0.93 -1.21", "S 1.52 -1.46 1.37", "S 1.62 -1.60 -1.61", "S -1.63 -1.64 -1.63", "S -1.53 -1.52 1.39", "Mo -1.57 2.14 -0.08", "Mo 1.64 2.11 -0.07", "Mo -1.61 -3.41 -0.06", "Mo 1.64 -3.39 -0.06", "S -3.07 1.16 1.49", "S -1.52 3.86 1.54", "S 1.59 3.86 1.54", "S 3.14 1.19 1.51", "Mo 3.22 -0.60 -0.08", "Mo -3.18 -0.65 -0.08", "S 0.02 -4.32 -1.58", "S 0.02 -4.26 1.50"], "next_states_found": [{"higher_by_eV": {"HSE06": 0.31}, "net_spin_μB": 3, "structure": "One Ni lies 0.13 Å along the normal and 0.49 Å sideways from a site of Mo, with 5 S at 2.21 (×4) and 2.44 Å and 4 Mo at 2.80 (×2) and 3.21 (×2) Å. A site of S is empty, and around it Mo–Mo is 3.18 Å, against 3.15 Å in the perfect sheet. The two sites are 2.38 Å apart."}]}, {"charge": 0, "method": "HSE06", "net_spin_μB": 0, "structure": "One Ni lies 0.15 Å along the normal and 0.57 Å sideways from a site of Mo, with 5 S at 2.20 (×4) and 2.30 Å and 4 Mo at 2.73 (×2) and 3.29 (×2) Å. A site of S is empty, and around it Mo–Mo is 3.27 Å, against 3.15 Å in the perfect sheet. The two sites are 2.38 Å apart.", "Bader_charges_e": ["Ni +0.52"], "one_electron_levels_in_the_gap_eV": {"HSE06": ["0.20: filled, 65% on Mo, 32% on S", "0.43: filled, 65% on Mo, 32% on S", "1.54: empty, 50% on Mo, 34% on S, 16% on Ni", "1.84: empty, 58% on Mo, 38% on S", "2.04: empty, 68% on Mo, 28% on S"], "r²SCAN+rVV10 with spin–orbit coupling": ["0.22 (×2): filled", "0.42 (×2): filled", "1.02 (×2): empty", "1.34 (×2): empty", "1.40 (×2): empty", "1.52 (×2): empty"]}, "nearest_atoms": ["Ni 0.00 -1.19 -0.19", "S 0.00 0.90 -1.13", "S 1.53 -1.45 1.36", "S -1.53 -1.45 1.36", "S 1.64 -1.58 -1.62", "S -1.64 -1.58 -1.62", "Mo -1.63 2.10 -0.06", "Mo 1.64 2.10 -0.06", "Mo -1.64 -3.36 -0.06", "Mo 1.64 -3.36 -0.06", "S -1.56 3.87 1.54", "S 1.56 3.87 1.54", "S 3.14 1.20 1.52", "S -3.14 1.20 1.52", "Mo 3.22 -0.56 -0.08", "Mo -3.23 -0.56 -0.08", "S 0.00 -4.27 -1.58", "S 0.00 -4.21 1.49"], "next_states_found": [{"higher_by_eV": {"HSE06": 0.26}, "net_spin_μB": 2, "structure": "One Ni lies 0.13 Å along the normal and 0.52 Å sideways from a site of Mo, with 5 S at 2.21 (×4) and 2.42 Å and 4 Mo at 2.78 (×2) and 3.21 (×2) Å. A site of S is empty, and around it Mo–Mo is 3.12 Å, against 3.15 Å in the perfect sheet. The two sites are 2.39 Å apart."}, {"higher_by_eV": {"HSE06": 0.67}, "net_spin_μB": 4, "structure": "One Ni lies 0.14 Å along the normal and 0.47 Å sideways from a site of Mo, with 5 S at 2.21 (×4) and 2.45 Å and 4 Mo at 2.80, 2.82, 3.18 and 3.26 Å. A site of S is empty, and around it Mo–Mo is 3.20 Å, against 3.15 Å in the perfect sheet. The two sites are 2.39 Å apart."}]}, {"charge": -1, "method": "HSE06", "net_spin_μB": 1, "structure": "One Ni lies 0.13 Å along the normal and 0.58 Å sideways from a site of Mo, with 5 S at 2.20 (×4) and 2.41 Å and 4 Mo at 2.73 (×2) and 3.27 (×2) Å. A site of S is empty, and around it Mo–Mo is 3.21 Å, against 3.15 Å in the perfect sheet. The two sites are 2.39 Å apart.", "largest_moments_μB": ["Ni 0.42", "Mo 0.18", "Mo 0.18"], "Bader_charges_e": ["Ni +0.56"], "one_electron_levels_in_the_gap_eV": {"HSE06": ["0.32: up, filled, 66% on Mo, 32% on S", "0.62: up, filled, 64% on Mo, 33% on S", "0.91: up, filled, 50% on Mo, 37% on S, 12% on Ni", "1.91: up, empty, 62% on Mo, 36% on S", "2.17: up, empty, 74% on Mo, 24% on S", "0.33: down, filled, 65% on Mo, 32% on S", "0.68: down, filled, 64% on Mo, 33% on S", "1.90: down, empty, 64% on Mo, 32% on S", "2.08: down, empty, 45% on Mo, 34% on S, 21% on Ni", "2.19: down, empty, 76% on Mo, 23% on S"], "r²SCAN+rVV10 with spin–orbit coupling": ["0.00: filled", "0.34: filled", "0.37: filled", "0.59: filled", "0.66: filled", "0.95: filled", "1.38: empty", "1.43: empty", "1.51: empty", "1.58: empty", "1.65: empty", "1.69: empty"]}, "charge_correction_eV": 0.75, "nearest_atoms": ["Ni 0.00 -1.20 -0.17", "S 0.00 0.99 -1.19", "S 1.52 -1.46 1.38", "S -1.52 -1.46 1.38", "S 1.62 -1.58 -1.62", "S -1.62 -1.58 -1.62", "Mo 1.60 2.15 -0.09", "Mo -1.60 2.15 -0.09", "Mo 1.62 -3.40 -0.05", "Mo -1.62 -3.40 -0.05", "S 3.10 1.20 1.49", "S -3.10 1.20 1.49", "S -1.55 3.90 1.52", "S 1.55 3.90 1.52", "Mo 3.21 -0.58 -0.09", "Mo -3.21 -0.58 -0.09", "S 0.00 -4.29 -1.57", "S 0.00 -4.24 1.50"], "next_states_found": [{"higher_by_eV": {"HSE06": 0.12}, "net_spin_μB": 1, "structure": "One Ni lies 0.18 Å along the normal and 0.44 Å sideways from a site of Mo, with 5 S at 2.27, 2.29 (×2) and 2.33 (×2) Å and 4 Mo at 2.80 (×2) and 3.27 (×2) Å. A site of S is empty, and around it Mo–Mo is 3.22 Å, against 3.15 Å in the perfect sheet. The two sites are 2.39 Å apart."}, {"higher_by_eV": {"HSE06": 0.21}, "net_spin_μB": 3, "structure": "One Ni lies 0.19 Å along the normal and 0.27 Å sideways from a site of Mo, with 5 S at 2.31 (×3) and 2.35 (×2) Å and 4 Mo at 2.95 (×2), 3.17 and 3.20 Å. A site of S is empty, and around it Mo–Mo is 3.07 Å, against 3.15 Å in the perfect sheet. The two sites are 2.39 Å apart."}]}, {"charge": -2, "method": "HSE06", "net_spin_μB": 2, "structure": "One Ni lies 0.16 Å along the normal and 0.40 Å sideways from a site of Mo, with 5 S at 2.31 (×2) and 2.33 (×3) Å and 4 Mo at 2.84 (×2) and 3.25 (×2) Å. A site of S is empty, and around it Mo–Mo is 3.15 Å, against 3.15 Å in the perfect sheet. The two sites are 2.39 Å apart.", "largest_moments_μB": ["Ni 1.31", "Mo -0.17", "Mo -0.16", "Mo 0.14", "Mo 0.12", "S 0.11", "S 0.11"], "Bader_charges_e": ["Ni +0.69"], "one_electron_levels_in_the_gap_eV": {"HSE06": ["0.52: up, filled, 65% on Mo, 31% on S", "0.81: up, filled, 65% on S, 21% on Mo, 14% on Ni", "0.94: up, filled, 47% on S, 46% on Mo, 7% on Ni", "1.12: up, filled, 52% on Mo, 40% on S, 8% on Ni", "1.99: up, empty, 65% on Mo, 32% on S", "0.13: down, filled, 65% on Mo, 26% on S, 9% on Ni", "0.44: down, filled, 59% on Mo, 33% on S, 8% on Ni", "0.96: down, filled, 61% on Mo, 34% on S, 5% on Ni", "2.04: down, empty, 67% on Mo, 29% on S, 5% on Ni"], "r²SCAN+rVV10 with spin–orbit coupling": ["0.07: filled", "0.45: filled", "0.65: filled", "0.79: filled", "0.92: filled", "1.06: filled", "1.32: filled", "1.58: empty", "1.72 (×2): empty"]}, "charge_correction_eV": 3.06, "nearest_atoms": ["Ni 0.00 -1.11 -0.22", "S 0.00 0.94 -1.34", "S 1.59 -1.54 1.42", "S -1.59 -1.55 1.42", "S -1.70 -1.68 -1.69", "S 1.70 -1.68 -1.69", "Mo 1.58 2.06 -0.12", "Mo -1.57 2.06 -0.12", "Mo -1.61 -3.45 -0.06", "Mo 1.61 -3.45 -0.06", "S -3.09 1.11 1.47", "S 1.54 3.79 1.51", "S -1.54 3.79 1.51", "S 3.10 1.11 1.47", "Mo 3.22 -0.70 -0.10", "Mo -3.21 -0.70 -0.09", "S 0.00 -4.35 -1.57", "S 0.00 -4.29 1.50"], "next_states_found": [{"higher_by_eV": {"HSE06": 0.11}, "net_spin_μB": 2, "structure": "One Ni lies 0.14 Å along the normal and 0.53 Å sideways from a site of Mo, with 5 S at 2.19 (×3), 2.21 and 2.45 Å and 4 Mo at 2.76 (×2), 3.25 and 3.29 Å. A site of S is empty, and around it Mo–Mo is 3.21 Å, against 3.15 Å in the perfect sheet. The two sites are 2.39 Å apart. Its moments are opposed (a broken-symmetry state), so this isn't a true gap between multiplets."}, {"higher_by_eV": {"HSE06": 0.12}, "net_spin_μB": 0, "structure": "One Ni lies 0.15 Å along the normal and 0.54 Å sideways from a site of Mo, with 5 S at 2.19 (×4) and 2.42 Å and 4 Mo at 2.76 (×2), 3.26 and 3.29 Å. A site of S is empty, and around it Mo–Mo is 3.21 Å, against 3.15 Å in the perfect sheet. The two sites are 2.39 Å apart. Its moments are opposed (a broken-symmetry state), so this isn't a true gap between multiplets."}]}], "lowest_neutral_shapes_of_the_search": [{"method": "r²SCAN+rVV10, roughly, in the small cell", "above_the_lowest_eV": 0.0, "net_spin_μB": 0, "structure": "One Ni lies 0.16 Å along the normal and 0.61 Å sideways from a site of Mo, with 5 S at 2.21 (×4) and 2.28 Å and 4 Mo at 2.72 (×2) and 3.31 (×2) Å. A site of S is empty, and around it Mo–Mo is 3.29 Å, against 3.17 Å in the perfect sheet. The two sites are 2.40 Å apart."}, {"method": "r²SCAN+rVV10, roughly, in the small cell", "above_the_lowest_eV": 0.43, "net_spin_μB": 2, "structure": "One Ni lies 0.16 Å along the normal and 0.36 Å sideways from a site of Mo, with 5 S at 2.25, 2.29 (×2), 2.32 and 2.36 Å and 4 Mo at 2.86, 2.90, 3.17 and 3.28 Å. A site of S is empty, and around it Mo–Mo is 3.17 Å, against 3.17 Å in the perfect sheet. The two sites are 2.40 Å apart."}, {"method": "r²SCAN+rVV10, roughly, in the small cell", "above_the_lowest_eV": 0.82, "net_spin_μB": 0, "structure": "One Ni lies 0.20 Å along the normal and 0.44 Å sideways from a site of Mo, with 4 S at 2.17, 2.20 (×2) and 2.28 Å and 3 Mo at 2.76, 2.89 and 3.07 Å. From it, that site's other neighbours are 1 S at 3.21 Å. A site of S is empty, and around it Mo–Mo is 3.15 Å, against 3.17 Å in the perfect sheet. The two sites are 2.40 Å apart."}, {"method": "r²SCAN+rVV10, roughly, in the small cell", "above_the_lowest_eV": 0.86, "net_spin_μB": 2, "structure": "One S lies 1.31 Å from the sheet's middle plane, with 1 Ni at 2.21 Å and 2 Mo at 2.51 Å. One Ni lies 0.22 Å along the normal and 0.34 Å sideways from a site of Mo, with 5 S at 2.21 (×3) and 2.26 (×2) Å and 4 Mo at 2.93 (×2) and 3.21 (×2) Å. A site of S is empty, and around it Mo–Mo is 3.31 Å, against 3.17 Å in the perfect sheet. A site of S is empty, and around it Mo–Mo is 3.31 Å, against 3.17 Å in the perfect sheet."}], "run_times": ["r²SCAN+rVV10 single point in our DFT code (48 atoms): 16 s on 4 vCPUs (AMD EPYC).", "r²SCAN+rVV10 rough relaxations of the search, up to eight in turn, in our DFT code, 21 runs (47 atoms): 43 to 965 s each on 4 vCPUs (AMD EPYC 9755).", "relaxations with a learned potential, and not DFT (47 atoms): 4 s on one shared H100.", "relaxations with the learned potential PET-MAD, and not DFT (47 atoms): 128 s on 16 vCPUs (AMD EPYC).", "r²SCAN+rVV10 single point in our DFT code, 7 runs (107 to 108 atoms): 25 to 140 s each on 16 vCPUs (AMD EPYC, AMD EPYC 9755, Intel Xeon 6975P-C, Intel Xeon Platinum 8488C).", "r²SCAN+rVV10 relaxation in our DFT code, 19 runs (107 atoms): 77 to 376 s each on 16 vCPUs (AMD EPYC 9755, Intel Xeon 6975P-C, Intel Xeon Platinum 8488C).", "HSE06 single point in our DFT code (108 atoms): 13 s on one H200.", "HSE06 relaxation in our DFT code, 20 runs (107 atoms): 14 to 47 s each on one H100.", "HSE06 search for a lower electronic state in our DFT code, 5 runs (107 atoms): 49 to 69 s each on one H100.", "r²SCAN+rVV10 search for a lower electronic state in our DFT code, 6 runs (107 atoms): 341 to 1,022 s each on 16 vCPUs (AMD EPYC 9755).", "screened hybrid single point in our DFT code (108 atoms): 22 s on one H200.", "screened hybrid single point with a search for a lower electronic state in our DFT code, 5 runs (107 atoms): 38 to 105 s each on one H100.", "rev-vdW-DF2 single point in our DFT code (108 atoms): 21 s on 16 vCPUs (AMD EPYC).", "rev-vdW-DF2 relaxation with a search for a lower electronic state in our DFT code, 5 runs (107 atoms): 75 to 311 s each on 16 vCPUs (AMD EPYC 9755, Intel Xeon Platinum 8488C).", "r²SCAN+rVV10 spin–orbit single point in our DFT code (108 atoms): 10 s on one H200.", "r²SCAN+rVV10 spin–orbit single point with a search for a lower electronic state in our DFT code, 5 runs (107 atoms): 19 to 35 s each on one H100."]}